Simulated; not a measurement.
{"formula": "KSr2GaO4", "space_group": "Cmcm", "property": "spin–orbit splittings at the band edges", "method": {"name": "r²SCAN with spin–orbit coupling", "program": "dft", "known_error": "In our tests on 11 semiconductors with no atom heavier than tellurium, r²SCAN's split-off energies were typically 5% under the measured ones (in Carrier and Wei, arXiv:cond-mat/0403409), while its gaps are usually too narrow, and its spin splittings have had only one test against measurement (Sakano et al., arXiv:1205.3005)."}, "notes": ["The bands, and so the gap, were made self-consistent with spin–orbit coupling, with no atom moved.", "The crystal has an inversion, which with time reversal keeps every level twofold, so no band's spins are split.", "Coordinates of k are in the reciprocal axes of the conventional cell.", "The remaining notes are on the crystal's structure and ground state.", "The gap in r²SCAN is typically 20 to 30% too narrow, by our tests."], "structure": {"cell": {"a": 3.469, "b": 12.678, "c": 12.322}, "sites": [["K", "4c", 0, 0.0907, 0.25], ["Sr", "8f", 0, 0.3704, 0.0357], ["Ga", "4c", 0, 0.8174, 0.25], ["O", "4a", 0, 0, 0], ["O", "4c", 0, 0.3947, 0.25], ["O", "8f", 0, 0.2552, 0.6233]], "relaxed_in": "r²SCAN", "starting_structure": "a calculated one from the Alexandria database"}, "values": {"r²SCAN_gap_without_the_coupling_eV": 2.84, "r²SCAN_gap_with_the_coupling_eV": 2.84, "valence_top_at": "zone-boundary point k = (0, 1, 0)", "conduction_bottom_at": "Γ", "valence_spin_splitting_meV": 0, "valence_spin_splitting_coefficient_α_eV_Å": 0, "conduction_spin_splitting_meV": 0, "conduction_spin_splitting_coefficient_α_eV_Å": 0}, "ground_state": {"method": "r²SCAN", "program": "dft", "energy_above_hull_meV_per_atom": 63, "magnetic_order": "none"}, "notes_on_the_results": {"notes": ["Without the coupling, neither edge is a threefold level that lies clear of the other bands, so no split-off energy is given."]}, "run_times": {"this_property": ["r²SCAN+SOC single point with band energies (16 atoms, 48 k-points, with a search for the band edges over many further k-points): 19 s on 16 vCPUs (Intel Xeon)."]}}